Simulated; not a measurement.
{"formula": "Cs", "space_group": "Fm-3m", "property": "sound speeds, the Debye temperature, and rough estimates of the thermal conductivity", "method": {"name": "Christoffel's equation for sound, starting from the crystal as relaxed in revTPSS", "program": "VASP 6.6.1", "in_general": "The elastic constants, from strained cells in the ground state's own method, give the speeds and the Debye temperature. Cahill's model gives the conductivity of a glass, and Slack's formula a rough one for the crystal, with no scattering calculated and the anharmonicity guessed from Poisson's ratio. In our test on 51 measured crystals, with r²SCAN's elastic constants, Slack's was typically off by a factor of 2.6, either way. The ground state's own program gives the stresses. Our own scripts fit the elastic constants to them, and apply the published formulas."}, "caution": "Some of these results are doubtful; see the notes after them.", "structure": {"cell": {"a": 7.833}, "sites": [["Cs", "4a", 0, 0, 0]], "relaxed_in": "revTPSS", "starting_structure": "a calculated one from the Materials Project"}, "values": {"longitudinal_sound_speed_of_a_polycrystal_in_km/s": null, "shear_sound_speed_of_a_polycrystal_in_km/s": null, "Debye_mean_of_the_sound_speeds_in_km/s": null, "highest_sound_speed_in_any_direction_in_km/s": null, "lowest_sound_speed_in_any_direction_in_km/s": null, "acoustic_impedance_of_a_polycrystal_in_MRayl": null, "Debye_temperature_from_the_elastic_constants_in_K": null, "least_lattice_thermal_conductivity_at_300_K_by_Cahill's_model_in_W/(m_K)": null, "lattice_thermal_conductivity_at_300_K_by_Slack's_formula_in_W/(m_K)": null}, "notes_on_the_results": {"notes": ["Sound, from the elastic constants by VASP's revTPSS: there are no speeds to give.", "Elastic constants in GPa (atoms relaxed under strains of about 2%): C₁₁ = 2.1, C₁₂ = 1.7, C₄₄ = 1.4.", "Hill's mean would give a bulk modulus of 1.8 GPa and a shear modulus of 0.7 GPa. Those may be far off, and don't count as results, since a strain in the proportions ε₁ = ε₂ = −0.5, ε₃ = 1 costs too little to tell whether the crystal is mechanically stable."]}, "run_times": {"this_calculation": ["The learned potential PET-OMat, finite-difference Hessian to precondition DFT's relaxation, 2 runs (1 atom): 2 s each on 4 vCPUs (AMD EPYC).", "VASP, revTPSS relaxation in a fixed cell for the elastic constants, 2 runs (1 atom, 15×15×15 k-mesh, 1 step): 2.5 min each on 16 vCPUs (AMD EPYC).", "Together these used 81 vCPU-minutes."]}}